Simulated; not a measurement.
{"formula": "Mn2Al3Si3O11(OH)3", "space_group": "P2_1/m", "property": "the elastic constants, and the bulk, shear and Young's moduli", "method": {"name": "small strains, starting from the crystal as relaxed in rVV10", "program": "VASP 6.6.1", "run_in": "rVV10", "as_run": ["VASP strained the relaxed crystal, in rVV10."], "in_general": "The cell is strained slightly along each independent direction, its atoms are relaxed, and the elastic constants are read from the stresses, in the ground state's own method and magnetic order. The moduli are Hill's means for a dense polycrystal at 0 K. They say how a perfect crystal gives at first, and nothing of when it yields or breaks. Our DFT code, VASP or ABINIT gives the forces and stresses, and our own scripts fit the constants to them. Outside our DFT code they also relax the atoms, and they correct VASP's stress for its cutoff.", "caveats": ["This is ideal sursassite. The mineral also holds some Ca, Mg and Fe."]}, "notes": ["VASP strained the relaxed crystal, in rVV10."], "values": {"bulk_modulus_in_GPa": 134, "shear_modulus_in_GPa": 74, "Young's_modulus_in_GPa": 188}, "structure": {"cell": {"a": 8.736, "b": 5.816, "c": 9.778, "beta": 109.14}, "sites": [["Mn", "2e", 0.2485, 0.25, 0.3273], ["Mn", "2e", 0.334, 0.25, 0.6882], ["Al", "2a", 0, 0, 0], ["Al", "2b", 0.5, 0, 0], ["Al", "2c", 0, 0, 0.5], ["H", "2e", 0.0537, 0.25, 0.7327], ["H", "2e", 0.2079, 0.25, 0.9679], ["H", "2e", 0.4466, 0.25, 0.1758], ["Si", "2e", 0.6556, 0.25, 0.4876], ["Si", "2e", 0.7061, 0.25, 0.8047], ["Si", "2e", 0.8075, 0.25, 0.1946], ["O", "2e", 0.0594, 0.25, 0.6315], ["O", "2e", 0.088, 0.25, 0.9234], ["O", "2e", 0.4118, 0.25, 0.0667], ["O", "2e", 0.4923, 0.25, 0.3501], ["O", "2e", 0.5709, 0.25, 0.8924], ["O", "2e", 0.5889, 0.25, 0.6313], ["O", "2e", 0.9128, 0.25, 0.0823], ["O", "2e", 0.9501, 0.25, 0.3607], ["O", "4f", 0.1856, 0.5159, 0.169], ["O", "4f", 0.229, 0.5129, 0.5003], ["O", "4f", 0.3084, 0.5218, 0.8319]], "relaxed_in": "rVV10", "starting_structure": "a measured one from the Crystallography Open Database"}, "notes_on_the_results": {"notes": ["Elastic constants in GPa (atoms relaxed under strains of about 1%, x along a and y in the plane of a and b): C₁₁ = 212, C₁₂ = 87.8, C₁₃ = 83.0, C₂₂ = 274, C₂₃ = 64.4, C₃₃ = 264, C₄₄ = 55.5, C₅₅ = 75.3, C₆₆ = 84.0, C₁₅ = 22.0, C₂₅ = 16.6, C₃₅ = −2.1, C₄₆ = 15.7.", "A polycrystal, by Hill's mean: bulk modulus 134 GPa, shear modulus 74.3 GPa, Young's modulus 188 GPa, Poisson's ratio 0.27."]}, "run_times": {"this_calculation": ["The learned potential PET-OMat, finite-difference Hessian to precondition DFT's relaxation, 9 runs (50 atoms): 18 to 24 s each on 4 vCPUs (Intel Xeon), summing to 3.1 min.", "VASP, rVV10 relaxation in a fixed cell for the elastic constants, 9 runs (50 atoms, 50 k-points, spin-polarised): from 20 min (3 steps) to 41 min (4 steps) on 32 vCPUs, summing to 4.2 h.", "Together these used 134 vCPU-hours."]}}